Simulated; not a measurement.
{"formula": "BaNiPu2S4", "space_group": "Cmcm", "property": "Bader charges", "method": {"name": "r²SCAN, with Bader's analysis of the density", "program": "our DFT code", "known_error": "In our tests on over 100 crystals, our DFT code's and VASP's mean charges of an element differed by 0.01 e in the median, and by about 0.3 e at most, in perchlorates, where our DFT code's match a calculation with all the electrons."}, "notes": ["Sites are numbered by element in the order of the structure's list, and are given only where an element's atoms differ by 0.05 e or more.", "A Bader charge is not an oxidation state: in a salt it's usually smaller, and in an alloy it also counts how the atoms share the space.", "Our own script averages the atoms' charges, and gives any maximum of the density on a bond between two like atoms of a non-metal or metalloid to those atoms.", "Electrons between the atoms, as in an electride, count as an atom's unless the density has a maximum there.", "The values leave out spin–orbit coupling.", "The remaining notes are on the crystal's structure and ground state.", "A partly filled 5f shell has several states in r²SCAN, and a calculation can end in one that is up to 0.1 eV per atom above the lowest, with another gap and another ranking of the magnetic orders. In our tests, r²SCAN's volumes for metals with moments on plutonium ran from 6% too small to 10% too large.", "The ground state's moments on plutonium are the spins alone, without the orbital moments that spin–orbit coupling brings. The real moments on plutonium, and their order, may be quite different, and in many such metals they vanish.", "DFT can miss strong correlation in the 5f bands of plutonium, so the real states at the Fermi level may be quite different.", "r²SCAN can give a metal moments that are too large, or that the real one lacks, and can choose the wrong order."], "caution": "The crystal's structure or ground state is in some doubt; see the notes after the results.", "values": {"mean_charges_e": {"Ba": 1.45, "Ni": 0.27, "Pu": 1.7, "S": -1.28}, "charges_of_unlike_sites_e": {"S1": -1.34, "S2": -1.22, "S3": -1.27}, "mean_basin_volumes_Å3": {"Ba": 26.1, "Ni": 13.5, "Pu": 20.3, "S": 26.2}}, "structure": {"cell": {"a": 4.007, "b": 13.611, "c": 13.587}, "sites": [["Ba", "4c", 0, 0.1027, 0.25], ["Ni", "4c", 0, 0.8373, 0.25], ["Pu", "8f", 0, 0.3648, 0.0609], ["S", "4a", 0, 0, 0], ["S", "4c", 0, 0.4281, 0.25], ["S", "8f", 0, 0.265, 0.6194]], "relaxed_in": "r²SCAN", "starting_structure": "a calculated one from the Alexandria database"}, "ground_state": {"method": "r²SCAN", "program": "our DFT code", "energy_above_hull_meV_per_atom": 36, "magnetic_order": "antiferromagnetic"}, "notes_on_the_results": {"notes": ["The remaining notes are on the crystal's structure and ground state.", "The ground state's bands, in r²SCAN, touch or overlap only slightly, and that functional can close a real gap.", "Spin–orbit coupling takes the ground state's density of states at the Fermi level from 0.11 to 0.04 per eV per atom."]}, "run_times": {"this_property": ["Our DFT code, r²SCAN single point with Bader charges (32 atoms, 126 k-points, spin-polarised): 2.1 min on 16 vCPUs (AMD EPYC)."]}}